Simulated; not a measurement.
{"formula": "C16H14BrCuN2O", "space_group": "P-1", "property": "band gap", "method": {"name": "HSE06, without phonons or spin–orbit coupling, but for the values that name the coupling", "program": "dft", "known_error": ""}, "notes": ["Coordinates of k are in the reciprocal axes of the conventional cell.", "The remaining notes are on the crystal's structure and ground state.", "r²SCAN binds monovalent Cu in oxides too weakly against divalent Cu and the metal, by about 0.1 eV for each Cu atom in our test against measurement. So it makes Cu₂O unstable against CuO and Cu, though the real one is stable. r²SCAN binds monovalent Cu in halides too weakly against divalent Cu and the metal, by 0.3 to 0.5 eV for each Cu atom in our tests against measurement. So it makes the real CuCl, CuBr and CuI unstable, and halides with less Cu too stable."], "structure": {"cell": {"a": 8.474, "b": 9.137, "c": 10.123, "alpha": 90.68, "beta": 97.64, "gamma": 114.71}, "sites": [["N", "2i", 0.1562, 0.4238, 0.0158], ["N", "2i", 0.3008, 0.652, 0.7469], ["H", "2i", 0.0046, 0.3159, 0.1646], ["H", "2i", 0.0783, 0.7792, 1.0014], ["H", "2i", 0.0728, 0.0803, 0.8539], ["H", "2i", 0.0973, 0.1452, 0.6916], ["H", "2i", 0.1028, 0.2015, 0.0962], ["H", "2i", 0.1646, -0.0053, 0.7462], ["H", "2i", 0.1848, 0.8288, 0.3869], ["H", "2i", 0.2868, 0.0902, 0.5188], ["H", "2i", 0.3268, 0.8088, 0.1947], ["H", "2i", 0.3275, 0.4407, 0.2755], ["H", "2i", 0.3478, 0.1456, 0.0245], ["H", "2i", 0.3696, 0.3525, 0.6467], ["H", "2i", 0.4322, 0.9469, 0.8714], ["H", "2i", 0.4668, 0.6661, 0.544], ["Cu", "2i", 0.1033, 0.5335, 0.6109], ["C", "2i", 0.0391, 0.2823, 0.0724], ["C", "2i", 0.1328, 0.4609, 0.8871], ["C", "2i", 0.1591, 0.1075, 0.7777], ["C", "2i", 0.2897, 0.9355, 0.3588], ["C", "2i", 0.2946, 0.6067, 0.8679], ["C", "2i", 0.3216, 0.5326, 0.0811], ["C", "2i", 0.3394, 0.2351, 0.8296], ["C", "2i", 0.3473, 0.0825, 0.4327], ["C", "2i", 0.3694, 0.9246, 0.2496], ["C", "2i", 0.3972, 0.5301, 0.2098], ["C", "2i", 0.4108, 0.6493, 0.9945], ["C", "2i", 0.4189, 0.2357, 0.9597], ["C", "2i", 0.4329, 0.3522, 0.7471], ["C", "2i", 0.4409, 0.7912, 0.7146], ["C", "2i", 0.4838, 0.2188, 0.398], ["C", "2i", 0.4967, 0.9393, 0.7877], ["O", "2i", 0.0044, 0.391, 0.8006], ["Br", "2i", 0.0825, 0.3294, 0.4525]], "relaxed_in": "r²SCAN+rVV10", "starting_structure": "a measured one from the Crystallography Open Database"}, "values": {"band_gap_eV": 1.57, "gap_type": "indirect, but nearly direct", "valence_top_at": "zone-boundary point k = (0.5, 0, −0.5)", "conduction_bottom_at": "zone-boundary point k = (0, 0.5, 0)", "least_direct_gap_eV": 1.6, "least_direct_gap_at": "zone-boundary point k = (0, 0.5, 0)", "band_gap_with_spin_orbit_eV": 1.56}, "ground_state": {"method": "r²SCAN+rVV10", "program": "dft", "energy_above_hull_meV_per_atom": 196, "band_gap_eV": 0.64, "magnetic_order": "none"}, "notes_on_the_results": {"notes": ["The gap with spin–orbit coupling is HSE06's, less the 0.01 eV that the coupling takes from the gap in r²SCAN on this structure."]}, "run_times": {"this_property": ["HSE06 single point with band energies (70 atoms, 18 k-points, bands at 7 k-points): 1.9 min on 32 vCPUs (Intel Xeon).", "r²SCAN single point, 2 runs (70 atoms): 7 s (18 k-points) and 41 s (60 k-points) on 16 vCPUs.", "r²SCAN single point with band energies, 2 runs (70 atoms, 48 k-points): 18 s (bands at 38 k-points) and 2.2 min (bands at 140 k-points) on 16 vCPUs.", "r²SCAN+SOC single point with band energies (70 atoms, 24 k-points, with a search for the band edges over many further k-points): 29 s on 16 vCPUs (AMD EPYC).", "Together these used 2.0 vCPU-hours.", "Of these, the runs added for a study of the band edges with spin–orbit coupling (methods run: r²SCAN, r²SCAN+SOC) used 61 vCPU-minutes.", "A calculation may also rest on runs that weren't added for it."]}}